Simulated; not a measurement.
{"formula": "Mg3Au2In", "space_group": "Pmc2_1", "property": "relaxed structure and formation energy", "method": {"name": "r²SCAN", "program": "our DFT code", "known_error": "On alloys and other crystals with few anions or none in our tests, it missed measured formation enthalpies by 0.05 eV per atom and volumes by 1.5% on average. Its competing phases and elements may have used any of our builds. Put on one zero, their energies agreed within 0.13 meV per atom in nine of ten, but about one magnetic run in fifty ended in another state."}, "notes": ["The values with spin–orbit coupling rest on a further run, with no atom moved. All the others leave it out. In our tests on six compounds, our DFT code and VASP differed by 0.01 eV per atom on average in the coupling's effect on the formation energy.", "The hull is built from a list of measured and predicted phases of these elements, in the same method. Most of those were relaxed by a learned potential and then loosely by DFT, which in a few left the potential's cell as it was.", "In our tests the cohesive energies of 22 transition metals missed by 0.4 eV per atom on average, and a compound carries its elements' errors in proportion.", "The states at the Fermi level are averaged over about 0.1 eV.", "A label such as Mg1 counts that element's sites, in the structure's order.", "The formation energy is relative to hcp Mg, fcc Au and tetragonal In.", "Our list of phases has no other structure of this formula, so none was compared."], "structure": {"cell": {"a": 4.413, "b": 8.593, "c": 6.196}, "sites": [["Mg", "2a", 0, 0.0539, 0], ["Mg", "2a", 0, 0.304, 0.3819], ["Mg", "2b", 0.5, 0.1938, 0.709], ["Au", "2a", 0, 0.3688, 0.8103], ["Au", "2b", 0.5, 0.1169, 0.2805], ["In", "2b", 0.5, 0.4333, 0.1018]], "relaxed_in": "r²SCAN", "before_relaxation": {"source": "a calculated one from the Alexandria database", "space_group": "Pmc2_1", "cell": {"a": 4.277, "b": 8.552, "c": 6.747}, "sites": [["Mg", "2a", 0, 0.0664, 0], ["Mg", "2a", 0, 0.3088, 0.388], ["Mg", "2b", 0.5, 0.19, 0.6889], ["Au", "2a", 0, 0.3692, 0.7919], ["Au", "2b", 0.5, 0.1164, 0.2885], ["In", "2b", 0.5, 0.4221, 0.0833]]}}, "values": {"formation_energy_eV_per_atom": -0.456, "energy_above_hull_meV_per_atom": 32, "cohesive_energy_eV_per_atom": 2.85, "band_gap_eV": 0.0, "states_at_fermi_level_per_eV_per_atom": 0.27, "unenhanced_sommerfeld_coefficient_mJ_per_K2_per_mol_of_atoms": 0.64, "density_g_per_cm3": 8.22, "volume_Å3_per_atom": 19.58, "magnetic_order": "none", "formation_energy_with_spin_orbit_eV_per_atom": -0.471, "band_gap_with_spin_orbit_eV": 0.0, "states_at_fermi_level_with_spin_orbit_per_eV_per_atom": 0.27, "dimensions_of_bonding": 3, "is_polar": true, "nearest_neighbours_Å": {"Mg–Au": 2.71, "Au–In": 2.9}, "neighbours": {"Mg1": "5 Au (2 at 2.86, 1 at 2.95 and 2 at 2.98 Å) and 8 Mg at 3.09 to 3.33 Å", "Mg2": "4 Au (1 at 2.71, 2 at 2.80 and 1 at 2.85 Å), 4 In (2 at 3.02 and 2 at 3.44 Å) and 4 Mg (2 at 3.14, 1 at 3.16 and 1 at 3.20 Å)", "Mg3": "4 Au (1 at 2.71 and 3 at 2.74 Å), 6 Mg (2 at 3.09, 2 at 3.14 and 2 at 3.33 Å) and 2 In at 3.19 and 3.27 Å", "Au1": "5 Mg at 2.71 to 2.95 Å and 4 In (2 at 2.90 and 2 at 3.07 Å)", "Au2": "8 Mg at 2.71 to 2.98 Å and 1 In at 2.94 Å", "In": "5 Au (2 at 2.90, 1 at 2.94 and 2 at 3.07 Å), 6 Mg at 3.02 to 3.44 Å and 2 In at 3.30 Å"}, "shortest_distances_of_other_pairs_Å": {"Au–Au": 3.69}, "lowest_mixture_of_other_formulas": [{"formula": "MgAuIn", "space_group": "F-43m", "share_of_atoms": 0.5, "formation_energy_eV_per_atom": -0.464, "structure_is_from": "Alexandria"}, {"formula": "Mg2Au", "space_group": "Pnma", "share_of_atoms": 0.5, "formation_energy_eV_per_atom": -0.512}], "energy_above_that_mixture_meV_per_atom": 32}, "notes_on_the_results": {"notes": ["DFT reaches this structure both by itself and after a learned potential has taken the relaxation's first steps. No distortion of lower symmetry was looked for, except any that an order of spins or orbitals brings, so the crystal may be unstable against one.", "No lower state came from starting with parallel spins."]}, "run_times": {"relaxation_and_ground_state": ["The learned potential PET-MAD, first guess at the structure, which DFT may not use (12 atoms): 22 s on 4 vCPUs (Intel Xeon).", "Our DFT code, r²SCAN single point, 6 runs (12 atoms): from 8 s (140 k-points, light settings) to 50 s (360 k-points) on 4 vCPUs, summing to 2.8 min.", "Our DFT code, r²SCAN relaxation, 4 runs (12 atoms): from 19 s (60 k-points, 4 steps) to 1.8 min (360 k-points, 6 steps) on 4 vCPUs (Intel Xeon), summing to 4.2 min.", "Our DFT code, r²SCAN single point with band energies (12 atoms, 200 k-points, bands at 192 k-points): 60 s on 4 vCPUs (Intel Xeon 6975P-C).", "Our DFT code, r²SCAN single point with density of states (12 atoms, 108 k-points, 864-point k-mesh for the density of states): 37 s on 4 vCPUs (Intel Xeon 6975P-C).", "Our DFT code, r²SCAN+SOC single point with density of states (12 atoms, 108 k-points, 864-point k-mesh for the density of states): 70 s on 16 vCPUs (AMD EPYC).", "Together these used 55 vCPU-minutes."]}}